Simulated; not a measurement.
{"formula": "CaCe3P4", "space_group": "Cmmm", "property": "plasma frequency and Fermi velocity", "method": {"name": "r²SCAN", "program": "The DFT code and BoltzTraP2 26.3.1", "known_error": "In our tests on 28 metals, its plasma frequencies missed the measured ones by 13% in the median and were mostly too high, most of all in the magnets Fe and FeSn, at 1.7 and 2.6 times the measured."}, "notes": ["BoltzTraP2 interpolated the bands from 3048 irreducible k-points. The sums over the Fermi surface are at 300 K, without spin–orbit coupling. The plasma frequency is Drude's, unscreened. All electrons are taken to have one mean free path λ, which isn't calculated. Correlations that make electrons heavier are left out.", "These are the figures of the magnetic order that is given, and can change much with that order.", "Where Ce's 4f states lie at the Fermi level, their correlation can make the real velocity and plasma frequency far lower.", "The remaining notes are on the crystal's structure and ground state.", "r²SCAN leaves the 4f electron of trivalent Ce at the Fermi level, which can make an insulator a metal. A partly filled 4f shell has several states in r²SCAN, and a calculation can end in one that is up to 0.1 eV per atom above the lowest.", "r²SCAN can give a metal moments that are too large, or that the real one lacks, and can choose the wrong order."], "caution": "The crystal's structure or ground state is in some doubt; see the notes after the results.", "structure": {"cell": {"a": 8.321, "b": 11.75, "c": 4.171}, "sites": [["Ca", "2a", 0, 0, 0], ["Ce", "2b", 0.5, 0, 0], ["Ce", "4f", 0.25, 0.25, 0.5], ["P", "4h", 0.2587, 0, 0.5], ["P", "4i", 0, 0.2532, 0]], "relaxed_in": "r²SCAN", "starting_structure": "a calculated one from the Alexandria database"}, "values": {"plasma_frequency_eV": 0.64, "rms_fermi_velocity_1e5_m_per_s": 0.48, "resistivity_times_mean_free_path_1e-16_ohm_m2": 85.0, "lowest_plasma_frequency_eV": 0.54, "highest_plasma_frequency_eV": 0.72, "resistivity_times_mean_free_path_along_best_axis_1e-16_ohm_m2": 66.0, "resistivity_times_mean_free_path_along_worst_axis_1e-16_ohm_m2": 128, "spin_polarisation_of_current_percent": 57}, "ground_state": {"method": "r²SCAN", "program": "dft", "energy_above_hull_meV_per_atom": 5, "magnetic_order": "ferromagnetic", "kind_of_order_is_decided_in_this_method": false}, "notes_on_the_results": {"notes": ["The plasma frequency is 0.72 eV along c, 0.66 along a and 0.54 along b, with a root mean square of 0.64.", "The resistivity times λ is 66.0 × 10⁻¹⁶ Ω m² along c, 80.8 along a and 128 along b, with a harmonic mean of 85.0.", "The mean plasma frequency is 0.57 eV for the majority spin and 0.30 eV for the minority spin, which add in squares. In these sums the two spins have 1.74 and 0.01 states per eV and atom, with root-mean-square velocities of 0.43 and 2.87 × 10⁵ m/s. With one relaxation time, the current's spin polarisation is 57%, in favour of the majority spin.", "The remaining notes are on the crystal's structure and ground state.", "The magnetic order is undecided, since the lowest states are too close to rank with confidence."]}, "run_times": {"this_property": ["r²SCAN single point with band energies, 12 runs (8 atoms, 432 k-points, spin-polarised): from 37 s (bands at 185 k-points) to 2.4 min (bands at 1,016 k-points) on 16 vCPUs, summing to 14 min.", "BoltzTraP2, band interpolation and Boltzmann transport, 5 runs (8 atoms, 9 bands): from 4 s (72 irreducible k-points) to 67 s (3,048 irreducible k-points) on 4 vCPUs (AMD EPYC), summing to 90 s.", "Together these used 3.8 vCPU-hours."]}}